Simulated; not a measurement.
{"formula": "CaEuFeNbO6", "space_group": "F-43m", "property": "Mössbauer parameters", "of": {"nucleus": "151Eu"}, "method": {"name": "r²SCAN", "program": "dft", "known_error": "In our tests its isomer shifts missed 26 measured ones by 1.3 mm/s on average, of a range of 14."}, "notes": ["The parameters are for atoms at rest. Velocities are for the γ ray of 21.54 keV. They are calculated without the U, on the structure and in the magnetic order that r²SCAN+U gave.", "The isomer shift is against EuF₃, from the density at the nucleus by a straight line that is fitted to the measured shifts of 26 sites. It spreads the shifts of Eu(II) about half as widely again as they are measured. For Eu(III) it has held only in oxides and a fluoride. Beside Cl and Br, r²SCAN left that ion partly divalent, and its shift 4 mm/s too low.", "In a metal, Eu that is really trivalent or of intermediate valence can come out too nearly divalent, with a shift that is several mm/s too low.", "The remaining notes are on the crystal's structure and ground state.", "r²SCAN can make the volume of a compound of divalent Eu 5% too small.", "r²SCAN+U can choose the wrong magnetic order, or give one to a crystal that really has none."], "caution": "The crystal's structure or ground state is in some doubt; see the notes after the results.", "values": {"sites": {"Eu": {"isomer_shift_mm_per_s": -11.5, "quadrupole_coupling_mm_per_s": 0}}}, "structure": {"cell": {"a": 7.903}, "sites": [["Ca", "4a", 0, 0, 0], ["Eu", "4b", 0.5, 0.5, 0.5], ["Fe", "4c", 0.25, 0.25, 0.25], ["Nb", "4d", 0.75, 0.75, 0.75], ["O", "24g", 0.5012, 0.25, 0.25]], "relaxed_in": "r²SCAN+U (U = 2.5 eV on Fe)", "starting_structure": "a calculated one from the Alexandria database"}, "ground_state": {"method": "r²SCAN+U", "program": "dft", "energy_above_hull_meV_per_atom": 89, "magnetic_order": "ferrimagnetic"}, "notes_on_the_results": {"notes": ["No hyperfine field is given, since in our tests at Eu and Gd its contact part was 3 to 8 times the whole measured field.", "The remaining notes are on the crystal's structure and ground state.", "The electrons with a U may settle in several states, and this is the lowest that a search found in this cell.", "r²SCAN puts europium's filled 4f states too high, which often closes a gap, and then makes its magnetic order unreliable. In that functional the crystal's electrons nearly fill whole bands, so the real one may well be a semiconductor."]}, "run_times": {"this_property": ["r²SCAN single point, 2 runs (10 atoms, spin-polarised): 39 s (4×4×4 k-mesh) and 2.3 min (9×9×9 k-mesh) on 4 vCPUs (Intel Xeon).", "r²SCAN single point with electric field gradients, 2 runs (10 atoms, spin-polarised): 42 s (12×12×12 k-mesh) and 72 s (15×15×15 k-mesh) on 16 vCPUs (Intel Xeon).", "Together these used 42 vCPU-minutes."]}}